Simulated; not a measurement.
{"formula": "Ba2ZnWO6", "space_group": "Fm-3m", "property": "large polarons", "method": {"name": "r²SCAN, by Fröhlich's model and Feynman's solution of it, from the band masses, the Born charges and the vibrations at Γ", "program": "dft", "known_error": "In our tests on six simple semiconductors and halides, the electrons' coupling lay within 20% of the value that follows from measurements in five (listed by Devreese, arXiv:cond-mat/0004497) and was half of it in CuCl (whose measured phonon we took from memory), and holes, edges of d or f bands and compounds of Pb, Bi or Po weren't tested."}, "notes": ["Spin–orbit coupling is left out. Where an edge is made of the levels of W, other than s levels, it can change that carrier's mass severalfold, and the other values change with the mass.", "Masses are in electron masses, at the polar phonons' energy from each band edge, and α is the Fröhlich coupling. The model leaves out short-range forces, which can trap a carrier whatever its α.", "Here k is in the reciprocal vectors of the cell that is given.", "The remaining notes are on the crystal's structure and ground state.", "In a wide-gap oxide of Ti, V, Nb, Ta, Mo or W, the gap in r²SCAN is typically 0 to 15% below the measured edge of absorption, by our tests."], "structure": {"cell": {"a": 8.126}, "sites": [["Ba", "8c", 0.25, 0.25, 0.25], ["Zn", "4a", 0, 0, 0], ["W", "4b", 0.5, 0.5, 0.5], ["O", "24e", 0.2627, 0, 0]], "relaxed_in": "r²SCAN", "starting_structure": "a calculated one from the Materials Project"}, "values": {"electron_frohlich_coupling": 3.58, "electron_polaron_binding_meV": 241, "electron_polaron_mass_m_e": 3.8, "hole_frohlich_coupling": 3.16, "hole_polaron_binding_meV": 212, "hole_polaron_mass_m_e": null, "mean_longitudinal_polar_phonon_meV": 64}, "ground_state": {"method": "r²SCAN", "program": "dft", "energy_above_hull_meV_per_atom": 0, "magnetic_order": "none"}, "notes_on_the_results": {"notes": ["ε∞ is 4.57 and ε₀ is 32.0, and 1/ε∞ − 1/ε₀, as a mean over directions, is 0.188. The longitudinal polar modes that screen most lie between 27 and 87 meV. One mean stands for them only roughly.", "Electrons, at X: the conductivity mass is 1.6, and α uses ⟨√m⟩² = 1.6. Summed over the polar modes, α is 3.58, and with a mean phonon of 64 meV the length √(ħ/2mω) is 6.0 Å. The polaron is bound by 241 meV, and its mass is 3.8.", "Holes, at a point near k = (0.44, 0.44, 0.05): the conductivity mass is 0.99, and α uses ⟨√m⟩² = 1.3. Summed over the polar modes, α is 3.16, and with a mean phonon of 64 meV the length √(ħ/2mω) is 6.8 Å. The polaron is bound by 212 meV, and its mass is 2.8. With the band's anisotropy, the coupling adds to the polaron's mass, to first order, as α = 4.46 would in a round band. By direction and band, the masses run from about 0.47 to 19 or more, so one mass stands for them only roughly. The conductivity mass and the polaron's mass are unsure, since they depend on how the band is interpolated and averaged between the calculated directions. The band is no ellipsoid, and by a rough estimate its warping could change the polaron's mass by over a fifth. So the polaron's mass counts as no value. Another valley at Γ, 0.06 eV further from the gap, is left out.", "Each band within 0.12 eV of an edge is calculated out to 0.4 Å⁻¹ from it, and interpolated smoothly between the calculated directions. The conductivity mass is from the carriers' mean squared speed in those bands, by Boltzmann's weights. Their kT is set to two fifths of the phonons' energy, so that a parabolic band's current would be carried at that energy.", "For the coupling and the range of masses, a band is taken as a parabola in each direction, which understates α and the polaron's mass where it flattens further out. Where it doesn't reach the phonons' energy, the parabola is fitted where it comes nearest to that, and is rough. In the coupling, a split-off band counts by its Boltzmann factor at 300 K, or is left out if it's over 0.04 eV away and flat in some direction. A polaron's mass is the conductivity mass times the factor that Feynman's whole solution gives for the ellipsoid that best fits its band."]}, "run_times": {"this_property": ["r²SCAN DFPT Γ-point phonons, permittivity and Born charges with their ground state (10 atoms, 4×4×4 k-mesh, 4×4×4 k-mesh for the density and further k-points of its own for the field's response): 31 s on 4 vCPUs (AMD EPYC).", "r²SCAN single point with band energies, 4 runs (10 atoms, 4×4×4 k-mesh): from 5 s (bands at 2 k-points) to 10 s (bands at 56 k-points) on 4 vCPUs (AMD EPYC), summing to 28 s.", "r²SCAN single point with band energies (10 atoms, 4×4×4 k-mesh, bands at 204 k-points): 12 s on 16 vCPUs (AMD EPYC).", "Together these used 7.1 vCPU-minutes."]}}